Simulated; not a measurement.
{"formula": "Sr10Cu5W4MoO30", "space_group": "I4/m", "property": "magnetic ground state among collinear orders", "method": {"name": "r²SCAN+U (U = 3 eV on Cu, 3 eV on W and 2.7 eV on Mo)", "program": "dft", "known_error": "It can choose the wrong order, or give one to a crystal that really has none, and on three antiferromagnets of divalent Cu in our tests, r²SCAN with a U made the strongest coupling 1.3 to 1.9 times the measured one. Its competing phases and elements may have used any of our builds. Put on one zero, their energies agreed within 0.13 meV per atom in nine of ten, but about one magnetic run in fifty ended in another state."}, "notes": ["The moments are spins alone, and a site's is that within a sphere whose radius is about 0.4 of its atom's shortest bond.", "A label such as Cu1 counts that element's sites, in the structure's order.", "The values with spin–orbit coupling rest on a further run, with no atom moved and the spins started along c. All the others leave it out.", "In our tests on ten oxides and oxychlorides of divalent Cu, the gap in r²SCAN with a U missed measured ones by 0.4 eV on average, and was from 1.0 too narrow to 0.4 too wide."], "caution": "Some of these results are doubtful; see the notes after them.", "structure": {"cell": {"a": 5.406, "c": 42.507}, "sites": [["Sr", "4d", 0, 0.5, 0.25], ["Sr", "8g", 0, 0.5, 0.0497], ["Sr", "8g", 0, 0.5, 0.1499], ["Cu", "2a", 0, 0, 0], ["Cu", "4e", 0, 0, 0.1999], ["Cu", "4e", 0, 0, 0.4002], ["W", "4e", 0, 0, 0.0998], ["W", "4e", 0, 0, 0.3001], ["Mo", "2b", 0, 0, 0.5], ["O", "4e", 0, 0, 0.0547], ["O", "4e", 0, 0, 0.145], ["O", "4e", 0, 0, 0.2549], ["O", "4e", 0, 0, 0.3452], ["O", "4e", 0, 0, 0.455], ["O", "8h", 0.2081, 0.2997, 0], ["O", "16i", 0.1989, 0.7067, 0.0998], ["O", "16i", 0.199, 0.7068, 0.3001]], "relaxed_in": "r²SCAN+U (U = 3 eV on Cu, 3 eV on W and 2.7 eV on Mo)", "starting_structure": "a calculated one from the Materials Project"}, "values": {"magnetic_order": "antiferromagnetic", "kind_of_order_is_decided_in_this_method": true, "net_moment_μB_per_formula_unit": 0.0, "site_moments_μB": {"Cu1": [0.72, -0.72], "Cu2": [0.73, -0.73], "Cu3": [0.73, -0.73], "O6": [0.05, -0.05], "O7": [0.05, -0.05], "O8": [0.05, -0.05]}, "with_spin_orbit": {"sizes_of_spin_moments_μB": {"Cu": 0.73}}, "without_it_on_the_same_k_points": {"sizes_of_spin_moments_μB": {"Cu": 0.73}}, "list_of_orders": [{"order": "the ground state's order (spins opposed in half of the Cu1–Cu1 pairs at 5.41 Å, half of the Cu2–Cu2 pairs at 5.72 Å and half of the Cu2–Cu3 pairs at 5.72 Å)", "energy_meV_per_magnetic_atom": -17.0}, {"order": "spins opposed in all of the Cu1–Cu1 pairs at 5.41 Å, half of the Cu2–Cu2 pairs at 5.72 Å and half of the Cu2–Cu3 pairs at 5.72 Å", "energy_meV_per_magnetic_atom": -4.8}, {"order": "parallel spins", "energy_meV_per_magnetic_atom": 0}]}, "ground_state": {"method": "r²SCAN+U", "program": "dft", "energy_above_hull_meV_per_atom": 15}, "notes_on_the_results": {"notes": ["By their coarse meshes of k-points, the list's energies can be several meV off.", "Spins are opposed in half of the Cu1–Cu1 pairs at 5.41 Å and in half of the Cu2–Cu2 pairs at 5.41 Å.", "This is the lowest state found from 16 collinear starts. The list's distances and energies, per Cu, are from rougher runs with fewer k-points, on the structure relaxed from parallel spins. With the full k-points, and relaxed only where that promised a gain, this state lies 17.0 meV per Cu below parallel spins. Relaxing this order promised next to no gain, so its structure is the one to which the parallel start relaxed. The list leaves out further states, from 0.0 up.", "The electrons with a U may settle in several states, and this is the lowest that a search found in this cell."]}}